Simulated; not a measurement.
{"series": "Capture at the levels of Ru_Cd in zinc-blende CdTe", "what_changes": "the charge", "about": "These values are gathered from the members' own records, and the series may have further members that aren't given here. A pair of members is compared in the methods that have both. The methods disagree on it if two put it in opposite orders, each by more than any stated margin, and it's otherwise too close to tell if one is within that margin. Signs are counted likewise. A percentage is null where the mean size is within the margin. Agreement between methods doesn't show that they're right.", "quantities": [{"quantity": "the level above the valence band, in eV", "methods_and_checks": ["DFT, in supercells of 120 to 224 sites, with the screened hybrid HSE06, r²SCAN with 1/ε∞ of exact exchange (DD-r²SCAN), the middle-range hybrid HISS and plain r²SCAN. Each has its own band edges and its own curves, along the line between the two charges' minima. A small v is a vacancy. HSE06's levels passed their lab check, missing 55 measured ones, mostly in Si, Ge and GaN, by 0.13 eV on average (10% of the gap), while HISS's and r²SCAN's failed it. HSE06's differences within a host missed by 0.14 eV, nearly their own mean size, its only three in oxides were about 0.4 eV too shallow, and no gate oxide or silicon nitride was checked."], "members": [{"member": "(+2/+1)", "HSE06": 0.21, "DD-r²SCAN": 0.3, "HISS": 0.11, "r²SCAN": 0.15}, {"member": "(0/-1)", "HSE06": 1.13, "DD-r²SCAN": 1.28, "HISS": 1.32, "r²SCAN": 0.91}], "agreement": {"margin": 0.03, "all methods": {"on_each_member's_sign": {"disagree": 0}, "on_each_pair's_order": {"disagree": 0}}, "DD-r²SCAN against HSE06": {"on_each_member's_sign": {"disagree": 0}, "on_each_pair's_order": {"disagree": 0}, "mean_difference": 0.12, "mean_absolute_difference_as_percent_of_the_mean_size": 17.9, "mean_absolute_difference_in_changes_between_members_as_percent_of_their_mean_size": 6.5}, "HISS against HSE06": {"on_each_member's_sign": {"disagree": 0}, "on_each_pair's_order": {"disagree": 0}, "mean_difference": 0.045, "mean_absolute_difference_as_percent_of_the_mean_size": 21.6, "mean_absolute_difference_in_changes_between_members_as_percent_of_their_mean_size": 31.5}, "r²SCAN against HSE06": {"on_each_member's_sign": {"disagree": 0}, "on_each_pair's_order": {"disagree": 0}, "mean_difference": -0.14, "mean_absolute_difference_as_percent_of_the_mean_size": 20.9, "mean_absolute_difference_in_changes_between_members_as_percent_of_their_mean_size": 17.4}}}, {"quantity": "the mean of the two charges' relaxation energies, in eV", "methods_and_checks": ["DFT, in supercells of 120 to 224 sites, with the screened hybrid HSE06, r²SCAN with 1/ε∞ of exact exchange (DD-r²SCAN), the middle-range hybrid HISS and plain r²SCAN. Each has its own band edges and its own curves, along the line between the two charges' minima. A small v is a vacancy. These missed their lab check: 20 in HSE06, mostly in GaN, were too large by 0.17 eV on average (53% of their mean), as an offset and not a factor, though changes within a host were good to 28%."], "members": [{"member": "(+2/+1)", "HSE06": 0.29, "DD-r²SCAN": 0.28, "HISS": 0.35, "r²SCAN": 0.22}, {"member": "(0/-1)", "HSE06": 0.13, "DD-r²SCAN": 0.14, "HISS": 0.14, "r²SCAN": 0.12}], "agreement": {"margin": 0.03, "all methods": {"on_each_member's_sign": {"disagree": 0}, "on_each_pair's_order": {"disagree": 0}}, "DD-r²SCAN against HSE06": {"on_each_member's_sign": {"disagree": 0}, "on_each_pair's_order": {"disagree": 0}, "mean_difference": 0.0, "mean_absolute_difference_as_percent_of_the_mean_size": 4.8, "mean_absolute_difference_in_changes_between_members_as_percent_of_their_mean_size": 12.5}, "HISS against HSE06": {"on_each_member's_sign": {"disagree": 0}, "on_each_pair's_order": {"disagree": 0}, "mean_difference": 0.035, "mean_absolute_difference_as_percent_of_the_mean_size": 16.7, "mean_absolute_difference_in_changes_between_members_as_percent_of_their_mean_size": 31.2}, "r²SCAN against HSE06": {"on_each_member's_sign": {"disagree": 0}, "on_each_pair's_order": {"disagree": 0}, "mean_difference": -0.04, "mean_absolute_difference_as_percent_of_the_mean_size": 19.0, "mean_absolute_difference_in_changes_between_members_as_percent_of_their_mean_size": 37.5}}}, {"quantity": "the classical barrier to capturing an electron, in eV, where the level is in the gap and the curves give one under 2.5", "methods_and_checks": ["DFT, in supercells of 120 to 224 sites, with the screened hybrid HSE06, r²SCAN with 1/ε∞ of exact exchange (DD-r²SCAN), the middle-range hybrid HISS and plain r²SCAN. Each has its own band edges and its own curves, along the line between the two charges' minima. A small v is a vacancy. These missed their lab check: half of 16 in HSE06 were 0.12 to 2.3 eV where the measured activation energy is under 0.09, so a high one doesn't show that the real capture is slow."], "members": [{"member": "(+2/+1)", "note": "HSE06's, DD-r²SCAN's, HISS's and r²SCAN's rest on an extended curve."}, {"member": "(0/-1)", "HSE06": 0.11, "DD-r²SCAN": 0.25, "HISS": 0.26, "r²SCAN": 0.04}]}, {"quantity": "the classical barrier to capturing a hole, in eV, where the level is in the gap and the curves give one under 2.5", "methods_and_checks": ["DFT, in supercells of 120 to 224 sites, with the screened hybrid HSE06, r²SCAN with 1/ε∞ of exact exchange (DD-r²SCAN), the middle-range hybrid HISS and plain r²SCAN. Each has its own band edges and its own curves, along the line between the two charges' minima. A small v is a vacancy. These missed their lab check: half of 16 in HSE06 were 0.12 to 2.3 eV where the measured activation energy is under 0.09, so a high one doesn't show that the real capture is slow."], "members": [{"member": "(+2/+1)", "HSE06": 0.01, "DD-r²SCAN": 0.0, "HISS": 0.04, "r²SCAN": 0.01}, {"member": "(0/-1)", "HSE06": 2.09, "r²SCAN": 1.38}], "agreement": {"margin": 0.03, "all methods": {"on_each_member's_sign": {"disagree": 0}, "on_each_pair's_order": {"disagree": 0}}, "r²SCAN against HSE06": {"on_each_member's_sign": {"disagree": 0}, "on_each_pair's_order": {"disagree": 0}, "mean_difference": -0.355, "mean_absolute_difference_as_percent_of_the_mean_size": 33.8, "mean_absolute_difference_in_changes_between_members_as_percent_of_their_mean_size": 34.1}}}]}